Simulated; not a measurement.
{"formula": "ScMg2Co9", "space_group": "R-3m", "property": "orbital make-up of the electronic states", "method": {"name": "r²SCAN, with Löwdin's projections of the states", "program": "our DFT code", "known_error": "In our tests on 61 crystals, our DFT code and VASP agreed within 0.05 eV on a centre and 1 point on a share nine times in ten, but another choice of orbitals often changes a share by 10 to 60% of itself, and typically moves a centre by 0.1 eV, or by 0.3 for an early metal's d and 0.7 for a metal's p."}, "notes": ["Our DFT code projects the states on free atoms' orbitals, made orthogonal by Löwdin's method, and our own script averages over energy, so counts and shares are approximate.", "A shell's centre is the mean energy of the middle 80% of its filled states, over all its element's atoms, and its marks are the means around their 10% and 90% points. Its count includes its share of the bonds, so a formally empty shell has one too.", "Energies are from the Fermi level, and states are counted down to −12 eV, or −17 for Sc 3d. A shell may have gaps between its marks, so its centre is a mean and needn't be a level. Weight in a distant band can pull a mark far out, and the centre too.", "Densities of states are of both spins, and are converged to about 5%, except beside narrow peaks and in dips. Those at the Fermi level are averaged over about 0.1 eV, so beside a steep edge they take in its tail.", "The rest of the states lies in shells that aren't named, such as most elements' outer s, or in no orbital, as between the atoms. Most metals' empty p shells aren't projected on, so their neighbours' counts and shares take in part of that weight.", "The d shell of Sc is wide enough to take in part of the neighbours' states, so its weight in the filled states and at the Fermi level can be too high.", "The remaining notes are on the crystal's structure and ground state.", "r²SCAN puts the magnetic metals Cr, Fe and Co too low in energy beside many of their compounds, so one that has been made can seem unstable, most of all where that element is among its competing phases.", "r²SCAN can give a metal moments that are too large, or that the real one lacks, and can choose the wrong order."], "values": {"filled_shells": {"Sc 3d": {"electrons_per_atom": 1.9, "centre_eV": -2.43, "lower_mark_eV": -5.0, "upper_mark_eV": -0.4}, "Co 3d": {"electrons_per_atom": 7.8, "centre_eV": -2.79, "lower_mark_eV": -4.6, "upper_mark_eV": -1.0}}, "states_at_the_fermi_level_per_eV_per_atom": 0.72, "mean_states_per_eV_per_atom_in_ranges_from_the_fermi_level": {"−1.5 to 0 eV": 0.81, "−0.3 to 0 eV": 0.82, "0 to 0.3 eV": 0.84, "0 to 1.5 eV": 1.03}, "shares_at_the_fermi_level_percent": {"Co 3d": 75, "Sc 3d": 8, "the rest": 17}, "states_at_the_fermi_level_per_eV_per_atom_of_its_element": {"Sc 3d": 0.66, "Co 3d": 0.72}}, "structure": {"cell": {"a": 4.82, "c": 23.376}, "sites": [["Sc", "3a", 0, 0, 0], ["Mg", "6c", 0, 0, 0.1442], ["Co", "3b", 0, 0, 0.5], ["Co", "6c", 0, 0, 0.3341], ["Co", "18h", 0.1652, 0.8348, 0.2498]], "relaxed_in": "r²SCAN", "starting_structure": "a calculated one from the Alexandria database"}, "ground_state": {"method": "r²SCAN", "program": "our DFT code", "energy_above_hull_meV_per_atom": 37, "magnetic_order": "ferromagnetic"}, "notes_on_the_results": {"notes": ["Within 1.5 eV of the Fermi level the density of states, per eV and atom and averaged over about 0.1 eV, is highest (1.32) at +0.90 eV. It stays above half of that from −0.42 to +1.43 eV. Within 1.5 eV of the Fermi level it is lowest (0.56) at the upper end of that range."]}, "run_times": {"this_property": ["Our DFT code, r²SCAN single point with density of states (12 atoms, 9×9×9 k-mesh, 16×16×16 k-mesh for the density of states, spin-polarised): 3.2 min on 16 vCPUs (Intel Xeon)."]}}